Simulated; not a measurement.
{"series": "Core levels after adsorption of substituted benzenes on bare CoSi₂(111), ending in a Si–Co–Si trilayer", "what_changes": "the substituent", "about": "These values are gathered from the members' own records, and the series may have further members that aren't given here. A pair of members is compared in the methods that have both. The methods disagree on it if two put it in opposite orders, each by more than any stated margin, and it's otherwise too close to tell if one is within that margin. Signs are counted likewise. A percentage is null where the mean size is within the margin. Agreement between methods doesn't show that they're right.", "quantities": [{"quantity": "C 1s binding energy from the Fermi level, in eV", "methods_and_checks": ["Plane-wave PAW DFT in VASP 6.6.1, as the difference of total energies with and without a core hole, corrected on a surface for the hole's periodic images. Each functional takes the same structure, which r²SCAN+rVV10 in our DFT code relaxed, mostly from a learned potential's proposal. Each element's binding energies are tied to one measured line, so the functionals' agreement on their size shows little, and it's their changes between members that test them. The runs have a frozen core, and on our test molecules r²SCAN's 2p shifts of Al, Si, P and S were on average 6 to 7% larger than all-electron PySCF's, by up to 0.6 eV, and some metals' were off by as large a share or more. A small shift whose initial- and final-state parts nearly cancel can be off by a larger one. A member with unlike atoms of an element gives the sort that its note names. Unless the quantity names an element, that atom can be of another element from one member to the next, as the one that binds comes first. Outside metals each face has its own zero, its vacuum level, so a change of binding energy between faces includes that of their potentials, and spectra wouldn't show it as it stands. Members can differ in their site and coverage, and their own records have the known errors."], "members": [{"member": "C6H6", "note": "1s of C in C6H6, bonded to H and 2 C, and to Si and Co of the surface; its sort is unchecked against measurements", "r²SCAN": 284.82, "RPBE": 284.83, "PBEsol": 284.95}, {"member": "aniline", "note": "1s of C in aniline, bonded to 2 C and N; its sort is unchecked against measurements", "r²SCAN": 285.78, "RPBE": 285.69, "PBEsol": 285.8}], "agreement": {"margin": 0.1, "all methods": {"on_each_member's_sign": {"agree": 2, "disagree": 0}, "on_each_pair's_order": {"agree": 1, "disagree": 0}}, "RPBE against r²SCAN": {"on_each_member's_sign": {"agree": 2, "disagree": 0}, "on_each_pair's_order": {"agree": 1, "disagree": 0}, "mean_difference": -0.04, "mean_absolute_difference_as_percent_of_the_mean_size": 0.0, "mean_absolute_difference_in_changes_between_members_as_percent_of_their_mean_size": 10.4}, "PBEsol against r²SCAN": {"on_each_member's_sign": {"agree": 2, "disagree": 0}, "on_each_pair's_order": {"agree": 1, "disagree": 0}, "mean_difference": 0.075, "mean_absolute_difference_as_percent_of_the_mean_size": 0.0, "mean_absolute_difference_in_changes_between_members_as_percent_of_their_mean_size": 11.5}}}, {"quantity": "shift of the named atom's line from the free molecule's, in eV", "methods_and_checks": ["Plane-wave PAW DFT in VASP 6.6.1, as the difference of total energies with and without a core hole, corrected on a surface for the hole's periodic images. Each functional takes the same structure, which r²SCAN+rVV10 in our DFT code relaxed, mostly from a learned potential's proposal. Each element's binding energies are tied to one measured line, so the functionals' agreement on their size shows little, and it's their changes between members that test them. The runs have a frozen core, and on our test molecules r²SCAN's 2p shifts of Al, Si, P and S were on average 6 to 7% larger than all-electron PySCF's, by up to 0.6 eV, and some metals' were off by as large a share or more. A small shift whose initial- and final-state parts nearly cancel can be off by a larger one. A member with unlike atoms of an element gives the sort that its note names. Unless the quantity names an element, that atom can be of another element from one member to the next, as the one that binds comes first. Outside metals each face has its own zero, its vacuum level, so a change of binding energy between faces includes that of their potentials, and spectra wouldn't show it as it stands. Members can differ in their site and coverage, and their own records have the known errors."], "members": [{"member": "C6H6", "note": "1s of C in C6H6, bonded to H and 2 C, and to Si and Co of the surface; counted from free C6H6's C bonded to H and 2 C; its sort is unchecked against measurements", "r²SCAN": -0.21, "RPBE": -0.35, "PBEsol": -0.26}, {"member": "aniline", "note": "1s of N in aniline, bonded to 2 H and C, and to Si of the surface; counted from free aniline's N bonded to 2 H and C; its sort is unchecked against measurements", "r²SCAN": 0.98, "RPBE": 0.81, "PBEsol": 0.85}], "agreement": {"margin": 0.1, "all methods": {"on_each_member's_sign": {"agree": 2, "disagree": 0}, "on_each_pair's_order": {"agree": 1, "disagree": 0}}, "RPBE against r²SCAN": {"on_each_member's_sign": {"agree": 2, "disagree": 0}, "on_each_pair's_order": {"agree": 1, "disagree": 0}, "mean_difference": -0.155, "mean_absolute_difference_as_percent_of_the_mean_size": 26.1, "mean_absolute_difference_in_changes_between_members_as_percent_of_their_mean_size": 2.5}, "PBEsol against r²SCAN": {"on_each_member's_sign": {"agree": 2, "disagree": 0}, "on_each_pair's_order": {"agree": 1, "disagree": 0}, "mean_difference": -0.09, "mean_absolute_difference_as_percent_of_the_mean_size": 15.1, "mean_absolute_difference_in_changes_between_members_as_percent_of_their_mean_size": 6.7}}}, {"quantity": "shift from the substrate's own line, of a surface atom that the species has changed, in eV", "methods_and_checks": ["Plane-wave PAW DFT in VASP 6.6.1, as the difference of total energies with and without a core hole, corrected on a surface for the hole's periodic images. Each functional takes the same structure, which r²SCAN+rVV10 in our DFT code relaxed, mostly from a learned potential's proposal. Each element's binding energies are tied to one measured line, so the functionals' agreement on their size shows little, and it's their changes between members that test them. The runs have a frozen core, and on our test molecules r²SCAN's 2p shifts of Al, Si, P and S were on average 6 to 7% larger than all-electron PySCF's, by up to 0.6 eV, and some metals' were off by as large a share or more. A small shift whose initial- and final-state parts nearly cancel can be off by a larger one. A member with unlike atoms of an element gives the sort that its note names. Unless the quantity names an element, that atom can be of another element from one member to the next, as the one that binds comes first. Outside metals each face has its own zero, its vacuum level, so a change of binding energy between faces includes that of their potentials, and spectra wouldn't show it as it stands. Members can differ in their site and coverage, and their own records have the known errors."], "members": [{"member": "C6H6", "note": "2p3/2 of surface Co bonded to 7 Si, and to 2 C of the species; its sort is unchecked against measurements", "r²SCAN": 0.12, "RPBE": 0.08, "PBEsol": 0.1}, {"member": "aniline", "note": "2p3/2 of surface Si bonded to 3 Co and 3 Si, and to N of the species; its sort is unchecked against measurements", "r²SCAN": 0.1, "RPBE": 0.07, "PBEsol": 0.08}], "agreement": {"margin": 0.1, "all methods": {"on_each_member's_sign": {"agree": 0, "disagree": 0, "too_close_to_tell": 2}, "on_each_pair's_order": {"agree": 0, "disagree": 0, "too_close_to_tell": 1}}, "RPBE against r²SCAN": {"on_each_member's_sign": {"agree": 0, "disagree": 0, "too_close_to_tell": 2}, "on_each_pair's_order": {"agree": 0, "disagree": 0, "too_close_to_tell": 1}, "mean_difference": -0.035, "mean_absolute_difference_as_percent_of_the_mean_size": 31.8, "mean_absolute_difference_in_changes_between_members_as_percent_of_their_mean_size": null}, "PBEsol against r²SCAN": {"on_each_member's_sign": {"agree": 0, "disagree": 0, "too_close_to_tell": 2}, "on_each_pair's_order": {"agree": 0, "disagree": 0, "too_close_to_tell": 1}, "mean_difference": -0.02, "mean_absolute_difference_as_percent_of_the_mean_size": 18.2, "mean_absolute_difference_in_changes_between_members_as_percent_of_their_mean_size": null}}}]}